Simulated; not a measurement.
{"title": "A matched pair for the selective deposition of Mo: MoCl₅, with OctPO₃H₂ as the inhibitor, on Mo(110) and on Si₃N₄", "precursor": "MoCl₅ [molybdenum pentachloride]", "inhibitor": "OctPO₃H₂ [octylphosphonic acid]", "co-reactant": "H₂ [hydrogen]", "series": ["Selective deposition: MoCl₅ [molybdenum pentachloride], after each inhibitor, on two surfaces. The first is bare Mo(110), and the second is amorphous Si₃N₄ with 4.3 NH₂ and 4.3 NH per nm²"], "method": "Plane-wave PAW DFT, on periodic slabs. Learned potentials quenched any glass and proposed the poses and paths, and r²SCAN+rVV10 refined the lowest, so it gives the structures, bond lengths and charges. The other functionals' energies are single points on those structures, with hybrids only where the slab has a gap. A lower pose or path may exist, and only a few sorts of first reaction were searched. On a layer those were up to three sorts at what is left of the surface, and one attack on the inhibitor.", "known_errors": "Such calculations failed our test of whether they predict a measured selectivity. A kinetic rule, which we fixed beforehand, turned their energies into a call of growth on one surface, on the other, or with no selectivity. It was right for 22 of 50 published cases (44%), where always saying “no selectivity” is right for 25. Of the 25 selective cases it got 6 and had 3 backwards, and it called 9 of the other 25 selective. Where all the functionals agreed it was right for 19 of 38. On 24 further cases it got 11, as does that same guess. This tests the slabs, the energies and that rule together, and says nothing of any one energy's accuracy. The simpler comparisons of rates that are given here weren't tested themselves, and neither they nor the methods' agreement should be read as a forecast of whether or where a film grows. Each surface is one small, ideal patch, which is taken to stay as it is. A rate is that of the most reactive site that was found, however scarce, so a face with few such sites can seem as reactive as one with many. Steps, grain boundaries, dirt, later reactions, the precursor's decomposition in the gas and the growth of nuclei are left out, so a ratio of first steps' rates isn't a film's selectivity. This method's transition states missed our check against measurements: r²SCAN+rVV10 put 18 of 19, mostly of small molecules on silicon and metals, lower against the gas than experiments do, and was off by 0.38 eV on average (76% of their mean size, or 3.7 decades in a rate at 250 °C), and rev-vdW-DF2 by 0.30 eV (59%). A second check judged r²SCAN+rVV10's mean errors by pass marks that we fixed beforehand. Its measurements are mostly of small molecules, and its desorptions mostly of weakly bound ones, near 200 K. The 55 free-energy barriers to desorption from metals were 22% off, mostly too high, which passes, but is no better than guessing one value for all (rev-vdW-DF2 was 30% off, mostly too low, and misses). Without Au and Ag r²SCAN+rVV10's error is 32%, which would miss. The 31 on bare oxides and graphite were 18% off, which passes (rev-vdW-DF2 was 29% off, and misses). The 20 prefactors of desorption were 1.5 decades off, mostly too high, which only just passes, but is no better than guessing one value for all. The 16 free-energy barriers to a first reaction on metals were 26% off, mostly too low, which misses (rev-vdW-DF2 was 26% off, mostly too low, and misses). The 14 free-energy barriers to a layer's decomposition on metals were 51% off, mostly too high, which misses, and is no better than guessing one value for all (rev-vdW-DF2 was 50% off, and misses). The worst was four times too high, in a perfect layer that left its fragments no free site, and 3 more layers gave no value. The 10 chances that a precursor reacts at a collision were 4.2 decades off, too high in 8, which misses, and is no better than guessing one value for all (rev-vdW-DF2 was 4.0 decades off, too high in 8, and misses). About half of those references are our estimates from the dose that saturates a face, whereas the calculation is for its best site. The 12 chances that H₂ or CH₄ reacts at a collision with a metal were 1.6 decades off, too high in 12, which passes (rev-vdW-DF2 was 1.0 decades off, too high in 10, and passes). The 43 full layers' densities were 27% off, which misses. On metals the outcome was right for 42 of 43 molecules that react on heating, and 18 of 27 that leave whole, which misses. Another 5 of its slowest cases hadn't ended. No rate was checked for a precursor of Mo, Ru or Hf, on a native oxide, or for any precursor on a layer. The Si₃N₄ slab isn't in its lowest form. The values here count from the slab as it was prepared, unless they say otherwise.", "definitions": "Energies are electronic ones, in eV, with no zero-point term. A binding energy, a top and a reaction energy count from the surface and the molecule apart, and are negative where they lie lower. A reaction's top is its highest saddle, or what stands in for one, and its products may lie higher still. Its barrier is that top above the whole molecule's bound state, as it's given. No barrier was searched between that state and the gas or a path's start, so the desorption barrier is taken as the binding's size. A reaction's values are those of the site where its path was followed, and its product may lie lower at another. A table of the fastest reaction's rates takes each method's own fastest at each temperature. But on a layer each reaction's way in from the gas was followed too, and gives the top where it's the harder step. A layer's loss counts from the intact layer, with any co-reactant apart. It's that of one of the better-held molecules, so a weaker one may go sooner, and the last ones later. A method that has no value for it is given r²SCAN+rVV10's in the fates. Those and the uptakes are a freshly dosed layer's, before any co-reactant. A star marks what is bound to the surface, and ·H a molecule or ligand that has taken up a hydrogen.", "rates": {"about": "Rates are by transition-state theory, from each named method's energies on r²SCAN+rVV10's structures, with a value for each temperature. The spread is the range of the methods' logarithms. rev-vdW-DF2 and optB88-vdW are close kin, so their agreement shows little. Gases are ideal, with their translation, rigid rotation, symmetry number and spin. Calculated vibrations are r²SCAN+rVV10's harmonic ones, of the whole molecule and of the surface's light atoms that it engages. A small imaginary one counts as real, and any under 50 cm⁻¹ is raised to that. Vibrations from the clean face are r²SCAN+rVV10's harmonic ones for the same sort of state without the inhibitor, so they leave out any entropy that crowding takes. Estimated vibrations come from a rule of ours, which turns a gas's rigid motions into soft vibrations and is fitted to calculated ones, so their prefactors are only typical ones. On 919 calculated states, most of them outside that fit, it misses the free energy's thermal part by 12% on average (about 13-fold in a rate at 280 °C), and by far more with bulky ligands, so it's shifted to match a like calculated state where there is one. Every site is taken to cover 0.2 nm², to match the calculated one, to ignore its neighbours and to trap each molecule that strikes it while it's empty. Desorption follows from that by detailed balance. “At once” marks a constant over kT/h, about 10¹³ s⁻¹, where this theory fails and no spread is given. A reaction's rate is how fast an unreacted site is converted for good, if that were its only reaction. A product can fall back until its by-product leaves, or until a further step uses it up, which is assumed to take a second. Only the time that a site spends unreacted is counted, so a rate can exceed that step's. A reaction with no barrier, whose product lies below the bound molecule, is taken straight from the gas, with no wait as that molecule, so its rate is an upper limit. A layer's group that leaves as a molecule counts as lost only once it's in the gas. An H atom that splits off an arriving molecule on a metal is assumed not to return. The rate includes the wait for a molecule, so it can't exceed the collisions, and methods that all reach that limit may still differ on the barrier. Tunnelling, other conformers and a weakly bound molecule's free gliding are left out, so the spread isn't the whole error. These are single steps on an ideal face, and not rates of growth.", "celsius": [250, 400, 550], "pressures_Pa": {"inhibitor": 100, "co-reactant": 100}}, "surfaces": {"Mo(110)": {"is": "bare Mo(110)", "work_function_eV": {"r²SCAN+rVV10": 4.74}}, "Si₃N₄": {"is": "amorphous Si₃N₄ with 4.3 NH₂ and 4.3 NH per nm²", "note": "This is one patch of 1.2 nm² of one glass, whose sites differ from each other and from other patches'. Its top has tetrahedra that share an edge, which may be unusually reactive.", "slab's_band_edges_from_the_vacuum_eV": {"r²SCAN+rVV10": {"highest_filled": -4.53, "lowest_empty": -0.76}, "HSE06-D3(BJ)": {"highest_filled": -5.15, "lowest_empty": -0.75}}}}, "precursor_on_the_clean_surfaces": {"Mo(110)": {"cell": "1.12 nm², 64 atoms before the gas, 3×3 k-points and 510 eV", "doubts": ["Some of these results are doubtful; see the notes after them."], "whole_molecule": {"held_by": "4 bonds between its Mo and the face's Mo and 8 bonds between its Cl and the face's Mo", "shortest_distances_Å": {"its Mo to the face's Mo": 2.58, "its Cl to the face's Mo": 2.41}, "its_most_stretched_bond": "Mo–Cl, by 16%", "bader_charge_of_the_bound_molecule_e": -1.8, "binding_energy_eV": {"r²SCAN+rVV10": -6.78, "rev-vdW-DF2": -6.31, "optB88-vdW": -6.23, "spread": "0.55 eV (8%)"}, "vibrations": "calculated", "desorption": {"log10_prefactor_per_second_at_400_C": 17.4, "log10_rate_constant_per_second": {"r²SCAN+rVV10": [-46.6, -32.3, -23.3], "rev-vdW-DF2": [-42.0, -28.8, -20.4], "optB88-vdW": [-41.3, -28.2, -19.9], "spread": [5.3, 4.1, 3.4]}}}, "fastest_reaction_by_r²SCAN+rVV10_at_400_C": {"equation": "MoCl₅ → MoCl₄* + Cl*", "doubts": ["Some of these results are doubtful; see the notes after them."], "sort": "scission of its Mo–Cl bond", "bader_charge_of_the_gas's_atoms_at_its_end_e": -2.19, "reaction_energy_eV": {"r²SCAN+rVV10": -7.56, "rev-vdW-DF2": -6.98, "optB88-vdW": -6.85, "spread": "0.71 eV (9%)"}, "vibrations": "calculated", "notes_on_the_results": {"doubts": ["No barrier was found on the path to its product, so its rate is an upper limit."]}}, "notes_on_the_results": {"doubts": ["The search for poses also met a reacted state (MoCl₅ → MoCl₃* + Cl* + Cl*) at about -7.7 eV in r²SCAN+rVV10, below the bound molecule and every product on the surface that is given. No path to it is given, so the molecule may be held more firmly than these values and rates suggest."]}}, "Si₃N₄": {"doubts": ["Some of these results are doubtful; see the notes after them."], "whole_molecule": {"held_by": "1 bond between its Mo and the face's N and 2 hydrogen bonds between its Cl and the face's H", "shortest_distances_Å": {"its Mo to the face's N": 1.88, "its Cl to the face's H": 2.08}, "its_most_stretched_bond": "Mo–Cl, by 10%", "bader_charge_of_the_bound_molecule_e": -0.68, "binding_energy_eV": {"r²SCAN+rVV10": -2.49, "rev-vdW-DF2": -2.27, "optB88-vdW": -2.47, "HSE06-D3(BJ)": -2.83, "spread": "0.56 eV (22%)"}, "vibrations": "calculated", "desorption": {"log10_prefactor_per_second_at_400_C": 18.3, "log10_rate_constant_per_second": {"r²SCAN+rVV10": [-4.3, 0.8, 3.9], "rev-vdW-DF2": [-2.2, 2.4, 5.2], "optB88-vdW": [-4.1, 0.9, 4.1], "HSE06-D3(BJ)": [-7.5, -1.8, 1.9], "spread": [5.3, 4.2, 3.3]}}}, "fastest_reaction_by_r²SCAN+rVV10_at_400_C": {"equation": "N–H* + MoCl₅ → N–MoCl₄* + HCl", "sort": "exchange of its Cl with the face's N–H", "lengths_at_its_top_Å": {"N–H, parting": 3.25, "Mo–Cl, parting": 3.53, "Mo–N, forming": 1.92}, "vibrations": "calculated", "log10_prefactor_per_second_at_400_C": 12.4, "notes_on_the_results": {"doubts": ["At its path's end the HCl has given its proton to another atom, so its desorption energy includes its forming again."]}}, "other_reactions": [{"equation": "MoCl₅ → MoCl₅*, with new covalent bonds", "r²SCAN+rVV10": {"reaction_energy_eV": -1.59}, "notes_on_the_results": {"doubts": ["At 400 °C its product mostly falls back."]}}], "notes_on_the_results": {"doubts": ["One of the face's protons moved to, or well towards, another atom under the bound molecule. The binding includes that, and no barrier to it was searched for."]}}}, "inhibitor_on_the_clean_surfaces": {"Mo(110)": {"cell": "1.54 nm², 88 atoms before the gas, 3×3 k-points and 540 eV", "doubts": ["Some of these results are doubtful; see the notes after them."], "whole_molecule": {"held_by": "3 bonds between its O and the face's Mo", "shortest_distances_Å": {"its O to the face's Mo": 2.22}, "its_most_stretched_bond": "P–O, by 5%", "bader_charge_of_the_bound_molecule_e": -0.27, "binding_energy_eV": {"r²SCAN+rVV10": -2.49, "rev-vdW-DF2": -2.13, "optB88-vdW": -2.28, "spread": "0.36 eV (14%)"}, "vibrations": "calculated", "desorption": {"log10_prefactor_per_second_at_400_C": 20.3, "log10_rate_constant_per_second": {"r²SCAN+rVV10": [-3.8, 5.0], "rev-vdW-DF2": [-0.3, 4.3, 7.2], "optB88-vdW": [-1.8, 6.3]}}}, "fastest_reaction_by_r²SCAN+rVV10_at_400_C": {"equation": "OctPO₃H₂ → C₈H₁₈O₃P* + H*, by O–H scission", "doubts": ["Some of these results are doubtful; see the notes after them."], "sort": "scission of its O–H bond", "lengths_at_its_top_Å": {"O–H, parting": 1.22}, "bader_charge_of_the_gas's_atoms_at_its_end_e": -1.33, "reaction_energy_eV": {"r²SCAN+rVV10": -4.24, "rev-vdW-DF2": -3.74, "optB88-vdW": -3.92, "spread": "0.50 eV (12%)"}, "vibrations": "calculated", "log10_prefactor_per_second_at_400_C": 13.0, "notes_on_the_results": {"doubts": ["On its path the molecule comes near its periodic image, so the values include that contact.", "Its reaction energy is that of a lower form of the product, to which no way was calculated."]}}, "other_reactions": [{"equation": "OctPO₃H₂ → C₈H₁₈O₃P* + H*, by C–H scission", "r²SCAN+rVV10": {"reaction_energy_eV": -3.12}}], "notes_on_the_results": {"doubts": ["The bound molecule comes within 2.9 Å of its periodic image, so its energy includes that contact."]}}, "Si₃N₄": {"cell": "2.33 nm², 210 atoms before the gas, 1×1 k-points and 540 eV", "whole_molecule": {"held_by": "2 hydrogen bonds between its H and the face's N and 1 hydrogen bond between its O and the face's H", "shortest_distances_Å": {"its H to the face's N": 1.41, "its O to the face's H": 1.77}, "its_most_stretched_bond": "O–H, by 15%", "bader_charge_of_the_bound_molecule_e": -0.19, "binding_energy_eV": {"r²SCAN+rVV10": -1.89, "rev-vdW-DF2": -1.73, "optB88-vdW": -2.02, "HSE06-D3(BJ)": -2.05, "ωB97M-V": -1.81, "spread": "0.32 eV (17%)"}, "vibrations": "calculated", "desorption": {"log10_prefactor_per_second_at_400_C": 21.9, "log10_rate_constant_per_second": {"r²SCAN+rVV10": [3.9, 7.9, 10.4], "rev-vdW-DF2": [5.4, 9.1, 11.4], "optB88-vdW": [2.6, 6.9, 9.6], "HSE06-D3(BJ)": [2.3, 6.7, 9.4], "ωB97M-V": [4.6, 8.5, 10.9], "spread": [3.1, 2.4, 2.0]}}}, "fastest_reaction_by_r²SCAN+rVV10_at_400_C": {"equation": "NH₂* + OctPO₃H₂ → C₈H₁₈O₃P* + NH₃", "sort": "condensation of its O–H with the face's N–H group", "lengths_at_its_top_Å": {"O–H, parting": 1.95, "H–N, forming": 1.02, "Si–O, forming": 2.4}, "reaction_energy_with_the_by_product_in_the_gas_eV": {"r²SCAN+rVV10": -1.31, "rev-vdW-DF2": -1.15, "optB88-vdW": -1.46, "HSE06-D3(BJ)": -1.36, "ωB97M-V": -1.42, "spread": "0.31 eV (24%)"}, "desorption_barrier_of_the_by_product_eV": {"r²SCAN+rVV10": 0.89, "rev-vdW-DF2": 0.77, "optB88-vdW": 0.81, "HSE06-D3(BJ)": 0.88, "ωB97M-V": 0.75, "spread": "0.14 eV (16%)"}, "vibrations": "calculated", "log10_prefactor_per_second_at_400_C": 11.7, "notes_on_the_results": {"doubts": ["Bonds other than its own changed too, and the energies include that."]}}, "other_reactions": [{"equation": "OctPO₃H₂ → C₈H₁₈O₃P* + H*, by O–H scission, opening one of the face's Si–N bonds", "doubts": ["Some of these results are doubtful; see the notes after them."], "r²SCAN+rVV10": {"reaction_energy_eV": -2.08}, "notes_on_the_results": {"doubts": ["At 400 °C its product mostly falls back.", "One of its bonds parts where no saddle was located, so its saddle is that of another stage."]}}]}}, "inhibitor_layers": {"Mo(110)": {"form": "a layer of PC₈H₁₈O₃ from OctPO₃H₂, held by O–Mo bonds (OctPO₃H₂ → PC₈H₁₈O₃* + ½ H₂)", "molecules_in_the_cell": 9, "molecules_per_nm2": 5.9, "height_Å": 13.7, "bonds_to_the_face": {"O–Mo": {"for_each_molecule": 2.8, "mean_Å": 2.26}}, "share_of_the_face_hidden_from_above": 1.0, "widest_opening_from_above_Å": 0.0, "widest_opening_with_one_missing_Å": 0.3, "energy_of_adding_the_first_eV": {"r²SCAN+rVV10": -3.55, "optB88-vdW": -3.41}, "loss_by_heat": {"equation": "C₈H₁₈O₃P* → C₈H₁₈O₂P* + O*", "doubts": ["An acid's layer on a metal may also decompose by C–H scission, which wasn't searched, and so may go far sooner than this.", "Some of these results are doubtful; see the notes after them."], "reaction_energy_eV": {"r²SCAN+rVV10": 0.45, "rev-vdW-DF2": 0.35}, "vibrations": "calculated and estimated", "log10_rate_of_crossing_its_top_per_molecule_per_second": {"r²SCAN+rVV10": [1.8, 4.0], "rev-vdW-DF2": [-0.7, 2.5, 4.5], "optB88-vdW": [-1.7, 1.7, 3.9]}, "notes_on_the_results": {"doubts": ["By r²SCAN+rVV10 at 400 °C its product mostly falls back, so its rate of crossing is an upper limit on its decomposing by this path.", "In C₈H₁₈O₃P* → C₈H₁₈O₂P* + O* nothing was followed to the gas. Its products lie where the path ended, which may be far above their lowest places. So the molecule may decompose nearly as fast as it crosses that top."]}}, "loss_by_H₂": {"equation": "C₈H₁₈O₃P* + H₂ → OctPO₃H₂ + H*", "doubts": ["Some of these results are doubtful; see the notes after them."], "reaction_energy_with_the_by_product_in_the_gas_eV": {"r²SCAN+rVV10": 1.68, "rev-vdW-DF2": 1.16, "optB88-vdW": 1.8, "spread": "0.64 eV (38%)"}, "the_same_with_the_product_settled_to_a_lower_form_which_the_rates_do_not_use_eV": {"r²SCAN+rVV10": 1.52, "rev-vdW-DF2": 1.0, "optB88-vdW": 1.65, "spread": "0.65 eV (43%)"}, "vibrations": "calculated", "log10_rate_per_molecule_per_second": {"r²SCAN+rVV10": [-7.5, -5.0, -3.3], "rev-vdW-DF2": [-8.2, -5.5, -3.7], "optB88-vdW": [-9.1, -6.2, -4.3], "spread": [1.2, 1.0]}, "notes_on_the_results": {"doubts": ["This is of H₂'s binding. No bound state of the whole molecule was found.", "The layer is crowded, in that its weakest molecule gains 1.6 eV less than a lone one in r²SCAN+rVV10. Any one molecule's loss can relieve that, so a fast loss may only thin the layer."]}}}, "Si₃N₄": {"form": "a layer of PC₈H₁₈O₃ from OctPO₃H₂, held by O–Si bonds, in place of some of the face's NH₂ (OctPO₃H₂ + NH₂* → PC₈H₁₈O₃* + NH₃)", "molecules_in_the_cell": 5, "molecules_per_nm2": 4.3, "height_Å": 10.4, "bonds_to_the_face": {"O–Si": {"for_each_molecule": 1.0, "mean_Å": 1.64}}, "hydrogen_bonds": {"the face's N–H to its O": {"for_each_molecule": 0.8, "mean_Å": 1.86}}, "share_of_the_face_hidden_from_above": 1.0, "widest_opening_from_above_Å": 0.0, "widest_opening_with_one_missing_Å": 0.2, "face's_protons_left_in_the_cell": {"N–H": 6}, "energy_of_adding_the_first_eV": {"r²SCAN+rVV10": -1.85, "rev-vdW-DF2": -1.72, "optB88-vdW": -2.02, "HSE06-D3(BJ)": -2.02, "ωB97M-V": -1.92, "spread": "0.30 eV (16%)"}, "loss_by_heat": {"equation": "C₈H₁₈O₃P* + H* → C₈H₁₈ + HO₃P*", "doubts": ["Some of these results are doubtful; see the notes after them."], "reaction_energy_with_the_by_product_in_the_gas_eV": {"r²SCAN+rVV10": 3.24, "rev-vdW-DF2": 3.04, "optB88-vdW": 3.38, "HSE06-D3(BJ)": 3.36, "ωB97M-V": 3.31, "spread": "0.34 eV (10%)"}, "vibrations": "calculated", "log10_rate_per_molecule_per_second": {"r²SCAN+rVV10": [-13.0, -7.1, -3.3], "rev-vdW-DF2": [-11.9, -6.2, -2.5], "optB88-vdW": [-11.9, -6.2, -2.5], "HSE06-D3(BJ)": [-14.5, -8.2, -4.2], "ωB97M-V": [-14.1, -7.9, -4.0], "spread": [2.6, 2.0, 1.7]}, "notes_on_the_results": {"doubts": ["The layer is crowded, in that its weakest molecule gains 0.5 eV less than a lone one in r²SCAN+rVV10. Any one molecule's loss can relieve that, so a fast loss may only thin the layer."]}}, "loss_by_H₂": {"equation": "C₈H₁₈O₃P* + H₂ → OctPO₃H₂ + H*", "doubts": ["Some of these results are doubtful; see the notes after them."], "reaction_energy_with_the_by_product_in_the_gas_eV": {"r²SCAN+rVV10": 3.25, "rev-vdW-DF2": 3.04, "optB88-vdW": 3.64, "ωB97M-V": 3.38}, "vibrations": "calculated", "log10_rate_per_molecule_per_second": {"r²SCAN+rVV10": [-21.7, -15.9, -12.3], "rev-vdW-DF2": [-20.2, -14.8, -11.3], "optB88-vdW": [-23.9, -15.9, -11.6], "HSE06-D3(BJ)": [-21.8, -16.0, -12.3], "ωB97M-V": [-22.8, -16.8, -13.0], "spread": [3.7, 2.0, 1.7]}, "notes_on_the_results": {"doubts": ["This is of H₂'s binding. No bound state of the whole molecule was found.", "The layer is crowded, in that its weakest molecule gains 0.5 eV less than a lone one in r²SCAN+rVV10. Any one molecule's loss can relieve that, so a fast loss may only thin the layer."]}}}}, "precursor_on_a_full_layer": {"Mo(110)": {"note": "These take the layer as given, though r²SCAN+rVV10 doesn't show it to stay at 400 or 550 °C.", "cell": "1.54 nm², with 358 atoms in the slab and its layer, 2×2 k-points and a cutoff of 540 eV", "doubts": ["Some of these results are doubtful; see the notes after them."], "whole_molecule": {"held_by": "the charge that it has traded with the surface, with no bond or hydrogen bond, going by distances", "shortest_distances_Å": {"its Mo to an inhibitor's H": 2.87}, "height_of_its_Mo_above_the_undisturbed_layer's_highest_heavy_atom_Å": 3.0, "bader_charge_of_the_bound_molecule_e": -0.47, "binding_energy_eV": {"r²SCAN+rVV10": -1.26, "rev-vdW-DF2": -1.05, "optB88-vdW": -1.25, "spread": "0.21 eV (17%)"}, "vibrations": "estimated", "desorption": {"log10_prefactor_per_second_at_400_C": 16.8, "log10_rate_constant_per_second": {"r²SCAN+rVV10": [6.1, 8.5], "rev-vdW-DF2": [8.1, 10.1, 11.3], "optB88-vdW": [6.2, 8.6, 10.1]}}}, "notes_on_the_results": {"doubts": ["The bound precursor is partly or wholly an ion, with no bond to the face or the layer. Such ions repel, so this binding holds only for about one to a cell, and doesn't show that they would fill the sites. No hybrid checked that transfer of charge, which semilocal functionals tend to overstate."]}}, "Si₃N₄": {"not_searched": ["The clean face's reaction MoCl₅ → MoCl₅*, with new covalent bonds wasn't searched here."], "whole_molecule": {"held_by": "no bond or hydrogen bond, going by distances", "shortest_distances_Å": {"its Cl to an inhibitor's H": 2.74}, "height_of_its_Mo_above_the_undisturbed_layer's_highest_heavy_atom_Å": 0.4, "bader_charge_of_the_bound_molecule_e": -0.01, "binding_energy_eV": {"r²SCAN+rVV10": -0.54, "rev-vdW-DF2": -0.45, "optB88-vdW": -0.72, "HSE06-D3(BJ)": -0.6, "spread": "0.27 eV (50%)"}, "vibrations": "estimated", "desorption": {"log10_rate_constant_per_second": {"r²SCAN+rVV10": [12.7, "at once", "at once"], "rev-vdW-DF2": ["at once", "at once", "at once"], "optB88-vdW": [11.0, 12.2, 13.0], "HSE06-D3(BJ)": [12.1, "at once", "at once"]}}}}}, "precursor_on_a_layer_with_one_molecule_missing": {"Mo(110)": {"note": "These take the layer as given, though r²SCAN+rVV10 doesn't show it to stay at 400 or 550 °C.", "cell": "1.54 nm², with 328 atoms in the slab and its layer, 2×2 k-points and a cutoff of 540 eV", "doubts": ["Some of these results are doubtful; see the notes after them."], "whole_molecule": {"held_by": "the charge that it has traded with the surface, with no bond or hydrogen bond, going by distances", "shortest_distances_Å": {"its Cl to an inhibitor's H": 2.57}, "bader_charge_of_the_bound_molecule_e": -0.54, "binding_energy_eV": {"r²SCAN+rVV10": -1.61, "rev-vdW-DF2": -1.38, "optB88-vdW": -1.65, "spread": "0.27 eV (17%)"}, "vibrations": "estimated", "desorption": {"log10_prefactor_per_second_at_400_C": 16.8, "log10_rate_constant_per_second": {"r²SCAN+rVV10": [2.7, 5.9, 7.8], "rev-vdW-DF2": [4.9, 7.6, 9.3], "optB88-vdW": [2.3, 5.6, 7.6], "spread": [2.6, 2.0, 1.7]}}}, "notes_on_the_results": {"doubts": ["The bound precursor is partly or wholly an ion, with no bond to the face or the layer. Such ions repel, so this binding holds only for about one to a cell, and doesn't show that they would fill the sites. No hybrid checked that transfer of charge, which semilocal functionals tend to overstate.", "The search met a form of the layer that lies 0.57 eV below the one that it was given, and its energies count from that."]}}, "Si₃N₄": {"not_searched": ["The clean face's reaction MoCl₅ → MoCl₅*, with new covalent bonds wasn't searched here."], "whole_molecule": {"held_by": "no bond or hydrogen bond, going by distances", "shortest_distances_Å": {"its Mo to an inhibitor's H": 3.01}, "bader_charge_of_the_bound_molecule_e": -0.02, "binding_energy_eV": {"r²SCAN+rVV10": -0.51, "rev-vdW-DF2": -0.46, "optB88-vdW": -0.71, "HSE06-D3(BJ)": -0.66, "spread": "0.25 eV (49%)"}, "vibrations": "estimated", "desorption": {"log10_rate_constant_per_second": {"r²SCAN+rVV10": [13.0, "at once", "at once"], "rev-vdW-DF2": ["at once", "at once", "at once"], "optB88-vdW": [11.1, 12.3, 13.1], "HSE06-D3(BJ)": [11.5, 12.7, "at once"]}}}, "notes_on_the_results": {"doubts": ["The search met a form of the layer that lies 0.25 eV below the one that it was given, and its energies count from that."]}}}, "comparison": {"about": "These are calculated steps on ideal slabs, and no forecast of whether or where a film grows, even where the methods agree. A rule that we built on such steps called 22 of 50 published cases of selective deposition rightly (44%), where always saying “no selectivity” gets 25. What follows comes from the same states as the rates above. The precursor's uptake is how often an empty site gains it for at least a second. Where the bound molecule stays that long, every collision is assumed to count, less any that a calculated saddle before that state turns back. Otherwise it's the collisions times the chance of its likeliest reaction that leaves its central atom there. It has a range where a product can fall back or carry that atom off, or where the whole molecule, if it ignored its neighbours, would fill most sites but leaves within a second, as the further step that uses that state up takes a second or no time. Where r²SCAN+rVV10 has a by-product leave within that second, its calculated exit is the further step, and gives no range. By our own criterion the inhibitor stays where a lone molecule takes the layer's form within 100 s at 100 Pa, and then can't return to the gas within a second. A form that loses an H to a metal, or an acidic one to a bare metallic nitride's N or a metal's adsorbed O (whose hop to the metal is assumed), stays instead unless it's over 0.2 eV uphill in free energy, with that H adsorbed or gone as H₂ at 0.1 Pa, and always where we lack the H's energy. The layer is then taken to be complete, unless heat removes one of its molecules, or takes one over the top of a scission on a metal (other than a β hydrogen's), within a second, which may only thin it, and the precursor then has no rate. Nor has it where a form that wouldn't last crosses such a top, or loses one of two fragments other than H, sooner than it returns to the gas. Otherwise, where no form stays the surface is taken to be clean, though a few molecules may still break there, and where only another form does, whose layer wasn't calculated, the precursor has no rate. A layer is full by our own cut-off on what a further molecule gains, and a missing molecule's site is as it was before the inhibitor came. Further bonds, cross-links and reactions of a molecule's leftover ligands are left out, and only a few sorts of loss were searched. A form that has given off a by-product is assumed not to return, though on a hydroxylated oxide it might, by taking a neighbouring OH's proton.", "the_inhibitor's_fate": {"Mo(110)": {"note": "These leave out a possible way of decomposing, which wasn't searched.", "r²SCAN+rVV10": ["stays", "thins or decomposes", "thins or decomposes"], "rev-vdW-DF2": ["stays", "thins or decomposes", "thins or decomposes"], "optB88-vdW": ["stays", "thins or decomposes", "thins or decomposes"]}, "Si₃N₄": {"r²SCAN+rVV10": ["stays", "stays", "stays"], "rev-vdW-DF2": ["stays", "stays", "stays"], "optB88-vdW": ["stays", "stays", "stays"], "HSE06-D3(BJ)": ["stays", "stays", "stays"], "ωB97M-V": ["stays", "stays", "stays"]}}, "log10_of_the_precursor's_uptake_on_Mo(110)_over_that_on_Si₃N₄": {"without the inhibitor": {"r²SCAN+rVV10": [0.0, 0.1, 0.5], "rev-vdW-DF2": [0.0, 0.5, "0.4 to 1.4"], "optB88-vdW": [0.0, 0.0]}}, "at_400_C": {"the inhibitor": "By r²SCAN+rVV10, on Mo(110) the inhibitor thins or decomposes, and on Si₃N₄ it stays. On Mo(110) heat breaks up a better-held molecule of the layer in very roughly 10^-2 s (C₈H₁₈O₃P* → C₈H₁₈O₂P* + O*, +0.5 eV), though its fragments may rejoin. What that leaves can differ from the calculated gap.", "without the inhibitor": "By r²SCAN+rVV10, on Mo(110) the precursor binds by 6.8 eV and stays, and is assumed to be taken up at every collision, which is an upper limit, as any barrier on its way in is left out. On Si₃N₄ the precursor is taken up by reacting (N–H* + MoCl₅ → N–MoCl₄* + HCl), at about 10^4 s⁻¹. On Si₃N₄ that uptake is an empty site's, but most sites hold the whole molecule, and so react at about 10^2 s⁻¹. Its calculated uptake is within tenfold on the two by all 3 methods. It's over 1 s⁻¹ on both by all 3 methods."}}, "run_times": {"about": "Measured hours of all the calculations that this pair draws on, most of which other records share. A card is a GPU.", "programs": ["dft", "dft", "PET-MAD-S 1.6.0", "dft-python", "simple-dftd3 1.7"], "r²SCAN+rVV10": {"core_hours": 4236.03}, "rev-vdW-DF2": {"core_hours": 345.62}, "optB88-vdW": {"core_hours": 349.46}, "HSE06-D3(BJ)": {"core_hours": 167.82, "card_hours": 0.07}, "ωB97M-V": {"core_hours": 334.52, "card_hours": 0.01}, "searches, and other runs": {"core_hours": 1704.73, "card_hours": 0.34}}}